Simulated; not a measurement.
{"material": "amorphous Ta₇₃Ti₂₂Bi₅ oxide", "family": "optical oxide films and glasses", "design": {"base": "Ta", "second": "Bi", "second_percent": 5, "third": "Ti", "third_percent": 22, "fourth": null, "fourth_percent": 0}, "nominal_atomic_percent": {"Bi": 1.5, "O": 70.06, "Ta": 21.86, "Ti": 6.59}, "method": "One cell of this glass, which learned potentials quenched from the melt and DFT then relaxed. One cell's values scatter about the glass's. Springs kept the hot anions from pairing. So fast a quench leaves more disorder than a real glass has, and the composition may really crystallise or unmix. VASP then calculated the cells in r²SCAN+rVV10 at one k-point, without spin. A cell counts as relaxed if no force is over 0.15 eV/Å. A learned potential proposes how the ions follow a strain or a field, and directions in which it slides are pinned. That can leave one cell's modulus a fifth too high. The moduli are Voigt's averages, an upper bound. Neighbours are counted within 1.32 times the cation's usual distance to its three nearest anions, and their means are over the cations. The mean bond length averages each kind of bond's median. The formation energy is from the elements' crystals and molecules, whose runs had their own cutoff and k-meshes, with no correction. The electrons' responses are plain r²SCAN's. The spectrum is of independent electrons on a finer mesh, with the empty bands raised by HSE06's shift. Tauc's line is fitted where α is 30,000 to 200,000 per cm, and no gap is given where it ends well below the cells' lowest transitions. The index is at 633 nm, from ε∞ in a finite field, with that spectrum's dispersion.", "check_against_measurements": {"summary": "Against measurements on dense films and bulk glasses of oxides and oxynitrides, this method's mean error, and its root-mean-square error in a change, were: density 1% low and 5% (45 cases); Young's modulus 18% low and 21% (29 cases); index 1% high and 3% (34 cases); dielectric constant κ 3% low and 37% (76 cases); Tauc gap 13% low and 23% (31 cases, and 1 with no value). Over amorphous materials of all sorts, they were 1% high and 2% for 50 bond lengths, and 1% high and 13% for 53 coordination numbers. No formation energy or thermal conductivity was compared.", "properties": {"density": {"bar": "met", "least_change_taken_as_resolved": "12%"}, "Young's modulus": {"bar": "missed, with an error in a change of 21% (23% among films), against a bar of 11% and 64% for predicting no change", "least_change_taken_as_resolved": "26%"}, "refractive index": {"bar": "missed, with an error in a change of 4.1% among films, against a bar of 3.5% and 19% for predicting no change", "least_change_taken_as_resolved": "7%"}, "dielectric constant κ": {"bar": "missed, with an error in a change of 37% (45% among films), against a bar of 15% and 90% for predicting no change", "least_change_taken_as_resolved": "57%"}, "Tauc gap": {"bar": "missed, with an error in a change of 23%, against a bar of 9% and 39% for predicting no change", "least_change_taken_as_resolved": "26%"}, "mean bond length": {"bar": "missed, with an error in a change of 2.7% among films, against a bar of 2% and 22% for predicting no change", "least_change_taken_as_resolved": "4%"}, "mean coordination number": {"bar": "missed, with an error in a change of 13% (15% among films), against a bar of 10% and 69% for predicting no change", "least_change_taken_as_resolved": "17%"}}}, "atoms_in_the_cell": {"Bi": 2, "O": 70, "Ta": 22, "Ti": 6}, "density_g_per_cm3": 7.17, "youngs_modulus_gpa": 91.255, "mean_coordination": 5.733, "mean_bond_length_angstrom": 1.987, "formation_energy_ev_per_atom": -2.985, "bulk_modulus_gpa": 70.764, "shear_modulus_gpa": 35.506, "failures": [], "structure_from_the_learned_potential": {"cubic_cell_side_angstrom": 11.104, "positions_angstrom": {"Bi": [[3.366, 7.487, 9.084], [4.498, 9.441, 4.927]], "O": [[0.762, 0.471, 9.372], [10.315, 9.495, 5.92], [1.648, 10.288, 6.549], [2.77, 9.644, 9.183], [4.481, 9.705, 0.286], [1.648, 2.765, 10.713], [10.856, 6.969, 5.402], [7.618, 0.661, 7.386], [0.261, 5.497, 0.386], [7.004, 2.88, 3.782], [4.344, 9.728, 2.701], [4.314, 3.026, 7.521], [6.534, 9.572, 4.52], [9.204, 6.193, 10.168], [3.269, 5.734, 4.694], [8.51, 0.11, 4.626], [8.181, 6.672, 6.428], [9.32, 1.267, 9.307], [2.019, 8.24, 4.923], [0.327, 3.054, 2.632], [9.28, 10.201, 1.936], [5.322, 7.577, 6.188], [11.093, 0.415, 4.287], [10.32, 1.198, 6.708], [7.814, 8.576, 10.386], [8.734, 3.042, 2.086], [6.596, 4.86, 10.124], [3.215, 0.559, 11.017], [10.719, 9.141, 10.635], [5.573, 7.24, 0.009], [2.567, 4.171, 1.585], [6.888, 2.955, 8.525], [0.113, 8.934, 3.281], [4.37, 0.427, 5.596], [3.767, 0.527, 8.097], [1.785, 2.266, 4.918], [7.694, 6.247, 1.318], [5.557, 7.258, 3.219], [5.207, 9.194, 8.746], [9.889, 3.261, 5.069], [6.533, 10.951, 9.635], [1.247, 6.138, 3.287], [1.797, 1.813, 7.262], [2.247, 10.755, 3.65], [10.601, 7.594, 1.383], [6.905, 8.779, 1.906], [4.285, 2.985, 4.841], [1.878, 9.398, 1.249], [4.897, 1.87, 10.002], [8.709, 8.111, 3.673], [7.471, 1.888, 11.09], [0.483, 0.402, 1.631], [6.127, 4.669, 6.013], [8.44, 9.292, 7.467], [4.883, 4.796, 2.882], [7.398, 5.305, 3.999], [5.219, 2.585, 1.457], [3.482, 7.079, 1.713], [4.963, 5.522, 8.196], [10.311, 2.977, 11.087], [1.018, 4.612, 6.059], [1.478, 7.08, 9.947], [2.377, 6.901, 7.247], [6.932, 7.174, 8.616], [10.996, 3.325, 8.128], [6.887, 0.37, 2.348], [9.727, 5.497, 3.121], [10.46, 7.468, 8.337], [2.841, 1.54, 2.086], [3.945, 4.085, 10.431]], "Ta": [[8.81, 3.949, 3.702], [7.823, 10.038, 3.225], [9.663, 7.778, 6.745], [7.383, 6.939, 2.989], [5.221, 3.8, 9.034], [7.019, 2.1, 1.725], [5.061, 8.278, 1.477], [10.985, 9.666, 1.338], [0.358, 2.856, 6.276], [10.826, 7.201, 10.445], [1.167, 1.39, 3.17], [10.958, 2.097, 9.539], [0.649, 3.82, 0.898], [1.749, 6.41, 5.61], [7.354, 6.497, 10.486], [3.625, 2.458, 0.342], [3.517, 1.918, 6.216], [4.551, 10.821, 9.663], [9.002, 11.049, 6.405], [0.953, 9.856, 4.806], [3.198, 5.573, 2.737], [6.275, 6.3, 6.957]], "Ti": [[7.112, 9.142, 8.92], [3.059, 10.626, 1.629], [5.658, 4.016, 4.383], [7.508, 1.436, 9.193], [2.002, 10.989, 8.162], [10.785, 7.03, 3.175]]}}, "structure_relaxed_by_dft": {"cubic_cell_side_angstrom": 11.038, "positions_angstrom": {"Bi": [[3.483, 7.368, 9.073], [4.473, 9.391, 4.985]], "O": [[0.648, 0.332, 9.42], [10.367, 9.412, 5.942], [1.739, 10.401, 6.463], [2.74, 9.527, 9.215], [4.475, 9.72, 0.321], [1.678, 2.814, 10.542], [10.864, 6.93, 5.272], [7.604, 0.122, 7.659], [0.103, 5.41, 0.42], [6.907, 2.845, 3.801], [4.32, 9.626, 2.722], [4.074, 3.061, 7.534], [6.478, 9.567, 4.446], [9.155, 6.272, 9.983], [3.307, 5.699, 4.64], [8.452, 0.089, 4.654], [8.288, 6.327, 6.496], [9.314, 1.389, 9.171], [2.078, 8.204, 4.862], [0.333, 3.074, 2.682], [9.278, 10.188, 1.898], [5.472, 7.412, 5.894], [10.996, 0.354, 4.219], [10.168, 1.194, 6.665], [7.782, 8.642, 10.124], [8.668, 3.139, 2.116], [6.649, 4.941, 9.749], [3.128, 0.597, 11.005], [10.739, 9.055, 10.511], [5.521, 7.279, 10.946], [2.535, 4.141, 1.487], [6.746, 2.75, 8.366], [0.166, 8.882, 3.231], [4.352, 0.436, 5.706], [3.558, 0.591, 8.145], [1.664, 2.141, 5.079], [7.621, 6.199, 1.168], [5.579, 7.132, 3.081], [5.163, 9.336, 8.521], [9.74, 3.345, 5.111], [6.443, 10.932, 9.81], [1.232, 6.05, 3.208], [1.532, 1.93, 7.536], [2.289, 10.731, 3.656], [10.545, 7.564, 1.345], [6.94, 8.705, 1.868], [4.14, 2.891, 4.931], [1.904, 9.327, 1.251], [4.803, 1.885, 9.935], [8.688, 8.115, 3.671], [7.457, 2.02, 11.025], [0.559, 0.425, 1.621], [6.105, 4.449, 6.097], [8.397, 8.981, 7.202], [4.796, 4.655, 2.865], [7.166, 5.298, 4.005], [5.189, 2.558, 1.451], [3.474, 7.033, 1.64], [4.836, 5.541, 8.044], [10.32, 2.798, 10.993], [1.045, 4.627, 6.012], [1.584, 6.858, 9.951], [2.45, 6.899, 7.199], [6.747, 7.277, 8.445], [10.699, 3.503, 8.063], [6.898, 0.378, 2.285], [9.432, 5.64, 3.145], [10.596, 7.37, 8.238], [2.837, 1.603, 2.129], [4.05, 4.144, 10.398]], "Ta": [[8.617, 3.99, 3.765], [7.81, 9.96, 3.188], [9.672, 7.584, 6.696], [7.449, 6.854, 2.878], [5.195, 3.813, 8.911], [6.986, 2.133, 1.75], [5.056, 8.222, 1.485], [10.961, 9.61, 1.29], [0.229, 2.944, 6.331], [10.844, 7.121, 10.351], [1.157, 1.401, 3.187], [0.001, 2.106, 9.358], [0.603, 3.754, 0.894], [1.812, 6.374, 5.58], [7.312, 6.613, 10.271], [3.583, 2.508, 0.356], [3.318, 1.822, 6.337], [4.512, 10.83, 9.682], [9.003, 10.834, 6.384], [0.993, 9.807, 4.788], [3.178, 5.531, 2.675], [6.312, 6.197, 6.872]], "Ti": [[7.053, 9.321, 8.675], [3.042, 10.594, 1.66], [5.489, 3.924, 4.459], [7.51, 1.414, 9.238], [1.906, 10.795, 8.242], [10.739, 7.013, 3.153]]}}, "run_times": ["melt and quench on the learned potential PET-MAD-S 1.6 (with VASP's single points, to correct its pressure), 6 runs (97 to 100 atoms): 6,281 to 10,776 s each on 4 vCPUs (AMD EPYC).", "r²SCAN+rVV10 relaxation in VASP, 6 runs (97 to 100 atoms): 773 to 5,877 s each on 16 vCPUs (AMD EPYC, Intel Xeon).", "r²SCAN response to a field in VASP, 4 runs (97 to 100 atoms): 1,307 to 2,463 s each on 16 vCPUs (AMD EPYC, Intel Xeon).", "r²SCAN+rVV10 force constants in VASP, 4 runs (97 to 100 atoms): 537 to 1,072 s each on 16 vCPUs (AMD EPYC, Intel Xeon).", "r²SCAN+rVV10 elastic constants in VASP, 5 runs (97 to 100 atoms): 854 to 1,684 s each on 16 vCPUs (AMD EPYC, Intel Xeon).", "HSE06 levels in VASP, 4 runs (97 to 100 atoms): 247 to 451 s each on 16 vCPUs (AMD EPYC).", "r²SCAN optical spectrum in VASP, 4 runs (97 to 100 atoms): 564 to 952 s each on 16 vCPUs (AMD EPYC, Intel Xeon).", "r²SCAN+rVV10 elastic constants in VASP, with no result: 1,179 s on 16 vCPUs (AMD EPYC)."]}